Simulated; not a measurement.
{"film": "amorphous Al₂O₃", "guest": "V", "charge": "+2", "method": "Plane-wave PAW DFT in our DFT code, at Γ, in fixed periodic cells with one added atom of the guest. Many starts were proposed by a learned potential, and r²SCAN found every structure here, with a cutoff of 330 eV, coarse grids and a held total spin. Energies are single points at those structures, with a free spin and the program's search for lower electronic states, in r²SCAN, r²SCAN+rVV10 and PBEsol at 570 eV, and in HSE06 and DD-PBE0 at 510 eV. (The cutoffs are smooth, and the program's warnings quote their upper ends, 10% higher.) Another method may prefer another site, spin or path than r²SCAN's. DD-PBE0 is PBE0 with 1/ε∞ of exact exchange, here 0.36. A full shell with a wide gap was tested for a magnetic state only in r²SCAN. There is no spin–orbit coupling, and no thermal or zero-point term. A cell's highest filled and lowest empty Kohn–Sham levels are given where they lie at the guest, shifted for its images, which can put them outside the gap.", "cells": "The film is modelled by 6 periodic cells, with no surface, which were chosen from 8 for a low energy and a wide gap. First the learned potential PET-MAD-S 1.6 quenched them from the melt at a median rate of about 60 K/ps, with springs to keep hot anions from pairing. r²SCAN, in an earlier build of our DFT code, then aged each by keeping whichever of over 100 local disturbances lowered it, and r²SCAN+rVV10 relaxed it to zero stress. This record uses 4 of them.", "check_against_measurements": "This film and charge haven't been checked. In the method's main check, which it missed, singly charged ions' barriers in SiO₂ and As₂Se₃ were about a quarter too low. Six looser comparisons were from 56% too low to 31% too high, and four disputed or doubtful measurements were missed by factors of 2 to 9.", "known_errors": "Cells' barriers scatter by a median 21% of their mean. A missed chain leaves a barrier too high, and a missed site too low. Searched twice as hard from another seed, 11 barriers under 2.8 eV moved by a mean of 7% (37% at worst). Higher ones are usually too high: 11 moved by a mean of 12% (39% at worst), mostly downwards. The RPA, at r²SCAN's structures, differed from 113 full shells' barriers by a mean of 4%, and VASP's r²SCAN from 14 barriers by 1%. In cells four times as large, 9 barriers at charge +1 moved by a mean of 1.4%, and 3 other saddles weren't found again. Real films have rarer and deeper traps, and other defects, than a few small cells do.", "film_alone": {"atoms_in_a_cell": {"Al": 44, "O": 66}, "density_g_per_cm3": 3.18, "r²SCAN_permittivity_at_Γ_as_a_median_of_three_cells": {"static": 7.99, "optical": 2.79}, "gap_at_Γ_eV": {"r²SCAN": 4.46, "r²SCAN+rVV10": 4.38, "PBEsol": 3.7, "HSE06": 5.53, "DD-PBE0": 7.41}}, "definitions": "A cell's barrier is the highest top on the lowest chain of hops found that takes the guest from its lowest site to a site at least 10 Å away, and counts from the lowest site. The search, in r²SCAN, pulled the guest from the low sites in many directions, ran elastic bands between some of them, converged the saddles that mattered, and relaxed to both sides of each. The other methods were run only at the first site and r²SCAN's one or two highest tops, so they can miss their own highest. It's that atom's own barrier, with no field and no other defect. The charge is the whole cell's, and the barrier has no correction for its images. The film's strain energy is that of its atoms as they stand, with the guest taken away, over the untouched film. Its lasting change compares the last site with the first, each emptied and relaxed. Two of the film's atoms count as bonded up to 0.33 Å over their covalent radii's sum, unless both are Si, Ge, B or P and they share two or more N, O or C neighbours. A bond is listed as broken or made only if their distance also changes by over 0.5 Å, and a metal's contacts with metals, Si or Ge aren't listed.", "this_charge's_mean_energy_over_the_stablest_at_mid-gap_eV": {"r²SCAN": 0.0, "HSE06": 0.01}, "methods_spread_percent_of_r²SCAN's": 10, "methods_agree_on_the_cells'_order": false, "by_cell": {"cell 1": {"search": "12 paths that a learned potential proposed, 767 pulls and 33 bands met 227 sites and 69 converged saddles, in 24,602 force calls, of which the last 4,972 gained little or nothing. It had gone on from a lower site that was found after it first ended.", "r²SCAN": {"lowest_site": {"film's_bonds_changed": {"broken": {"Al–O": 9}, "made": {"Al–O": 6}}, "neighbours_Å": "O 2.07, O 2.16, O 2.19, O 2.23, O 2.34, O 2.77", "guest's_Bader_charge_e": 1.49, "cell's_moment_μB": 3.0, "guest's_Hirshfeld_moment_μB": 2.67, "highest_filled_level": {"over_the_film's_valence_edge_eV": 2.22, "share_on_the_guest": 0.85}, "film's_strain_energy_eV": 4.01, "atoms_within_3.6_Å_of_the_guest_xyz": "O -0.91 -0.75 -1.70; O 0.79 1.18 -1.62; O -1.62 1.36 -0.56; O 1.62 -1.43 0.55; O -1.63 -0.27 1.66; Al -0.95 1.05 -2.20; O 1.73 1.99 0.84; Al -2.79 0.82 0.61; Al 1.36 2.65 -0.79; Al -2.31 -1.92 0.91; Al 0.97 -2.93 1.14; O 2.27 -0.91 -2.20; O -0.82 -2.97 1.34; Al 3.01 -1.48 -0.64; O -3.39 -0.85 -0.01; Al -2.21 -1.86 -2.02; O -0.13 3.50 -0.36"}, "highest_top": {"distance_from_the_lowest_site_Å": 7.5, "film's_bonds_changed_since_then": {"broken": {"Al–O": 4}, "made": {"Al–O": 5}}, "neighbours_Å": "O 2.04, O 2.06, O 2.09, O 2.22, O 2.27, O 2.62", "guest's_Bader_charge_e": 1.45, "cell's_moment_μB": 3.0, "guest's_Hirshfeld_moment_μB": 2.54, "highest_filled_level": {"over_the_film's_valence_edge_eV": 1.61, "share_on_the_guest": 0.77}, "film's_strain_energy_eV": 4.29, "atoms_within_3.6_Å_of_the_guest_xyz": "O -0.16 -1.39 -1.48; O 1.26 1.09 -1.21; O -1.81 0.51 -0.92; O 1.86 -1.20 -0.02; O 1.09 0.76 1.84; Al 1.86 -0.44 -1.64; Al -1.54 2.09 0.03; O -1.60 1.24 1.67; Al 1.81 -1.09 1.86; O 0.20 2.83 0.38; Al -1.95 -1.26 -1.73; Al 0.83 -2.72 -0.66; O -0.03 -2.95 0.88; Al -0.26 1.53 2.69; O 0.28 -1.35 2.90; Al 1.83 2.71 -0.63"}, "hops": [{"top_eV": 2.87, "neighbours_at_the_top_Å": "O 2.02, O 2.05, O 2.22, O 2.24, O 2.48, Al 2.59, O 2.63", "next_site_eV": 1.86, "neighbours_there_Å": "O 2.04, O 2.04, O 2.20, O 2.33, O 2.47, O 2.47", "guest_moves_Å": 6.8, "film's_largest_move_Å": 1.8, "lesser_sites_passed": 10}, {"top_eV": 2.51, "neighbours_at_the_top_Å": "O 1.98, O 2.22, O 2.26, O 2.33, O 2.48, Al 2.55, O 2.72", "next_site_eV": 1.72, "neighbours_there_Å": "O 2.11, O 2.13, O 2.19, O 2.21, O 2.21, O 2.44, Al 2.49", "guest_moves_Å": 2.0, "film's_largest_move_Å": 0.9, "lesser_sites_passed": 2}, {"top_eV": 2.95, "neighbours_at_the_top_Å": "O 2.04, O 2.06, O 2.09, O 2.22, O 2.27, O 2.62", "next_site_eV": 1.97, "neighbours_there_Å": "O 1.98, O 1.98, O 2.09, O 2.15, O 2.35", "guest_moves_Å": 2.0, "film's_largest_move_Å": 1.5, "lesser_sites_passed": 5}, {"top_eV": 2.75, "neighbours_at_the_top_Å": "O 1.88, O 1.96, O 2.01, O 2.57", "next_site_eV": 1.5, "neighbours_there_Å": "O 2.04, O 2.06, O 2.07, O 2.23", "guest_moves_Å": 2.9, "film's_largest_move_Å": 1.4, "lesser_sites_passed": 1}, {"top_eV": 2.44, "neighbours_at_the_top_Å": "O 2.03, O 2.12, O 2.37, O 2.60", "next_site_eV": 0.97, "neighbours_there_Å": "O 2.03, O 2.10, O 2.13, O 2.20, O 2.27, O 2.62", "guest_moves_Å": 0.1, "film's_largest_move_Å": 1.3, "lesser_sites_passed": 2}, {"top_eV": 2.59, "neighbours_at_the_top_Å": "O 1.91, O 1.98, O 2.01, O 2.63, O 2.65, O 2.75", "next_site_eV": 1.01, "neighbours_there_Å": "O 2.03, O 2.05, O 2.09, O 2.12, O 2.14, O 2.15, Al 2.44", "guest_moves_Å": 4.1, "film's_largest_move_Å": 1.3, "lesser_sites_passed": 5}], "film's_bonds_changed_at_the_end": {"broken": {"Al–O": 8}, "made": {"Al–O": 14}}, "lasting_change_in_the_film_eV": 0.03}}, "cell 2": {"search": "16 paths that a learned potential proposed, 814 pulls and 31 bands met 278 sites and 93 converged saddles, in 25,827 force calls, of which the last 5,196 gained little or nothing. It had gone on from a lower site that was found after it first ended.", "r²SCAN": {"lowest_site": {"film's_bonds_changed": {"broken": {"Al–O": 14}, "made": {"Al–O": 13}}, "neighbours_Å": "O 2.13, O 2.13, O 2.14, O 2.14, O 2.17, O 2.53, O 2.69", "guest's_Bader_charge_e": 1.51, "cell's_moment_μB": 3.0, "guest's_Hirshfeld_moment_μB": 2.61, "highest_filled_level": {"over_the_film's_valence_edge_eV": 2.21, "share_on_the_guest": 0.83}, "film's_strain_energy_eV": 1.81, "atoms_within_3.6_Å_of_the_guest_xyz": "O -0.73 1.14 1.64; O -2.08 0.03 -0.46; O 1.86 0.22 1.02; O 0.54 -0.68 -1.96; O -0.17 1.67 -1.38; O -0.75 -2.41 -0.16; O 0.18 -1.38 2.30; Al -1.83 1.19 -1.81; Al 0.99 1.82 1.95; Al 1.33 0.76 -2.51; Al -0.16 -2.22 -1.92; Al -2.84 0.21 1.21; Al -2.46 -1.85 -0.51; Al 1.97 -1.33 2.06; O 1.22 2.89 0.50; O 2.84 0.74 -1.52; Al -0.56 0.04 3.35; Al 3.25 1.12 0.23; O -1.95 -1.77 -2.25; Al -0.09 3.48 -0.58"}, "highest_top": {"distance_from_the_lowest_site_Å": 5.5, "film's_bonds_changed_since_then": {"broken": {"Al–O": 3}, "made": {"Al–O": 4}}, "neighbours_Å": "O 2.07, O 2.10, O 2.11, O 2.12, O 2.25, Al 2.54, O 2.67", "guest's_Bader_charge_e": 1.43, "cell's_moment_μB": 3.0, "guest's_Hirshfeld_moment_μB": 2.57, "highest_filled_level": {"over_the_film's_valence_edge_eV": 1.17, "share_on_the_guest": 0.83}, "lowest_empty_level": {"over_the_film's_valence_edge_eV": 3.46, "share_on_the_guest": 0.71}, "film's_strain_energy_eV": 2.78, "atoms_within_3.6_Å_of_the_guest_xyz": "O 1.97 -0.23 0.59; O -0.23 -1.77 1.12; O 0.75 1.34 -1.45; O 1.04 -1.24 -1.37; O -1.58 1.60 0.06; Al 2.24 0.45 -1.02; Al 1.46 -2.06 0.26; Al -0.97 1.69 -1.71; O -1.47 0.09 -2.23; Al -2.54 0.71 1.23; O 0.71 2.73 0.88; Al -1.96 -2.31 0.64; O -3.09 -0.88 0.67; O -1.83 -2.63 -1.02; Al 1.39 2.96 -0.79; O -1.74 0.68 2.80; Al -1.81 -1.64 -2.39; O 1.00 0.90 3.15; Al 1.75 2.14 2.13; Al -0.99 3.37 0.53"}, "hops": [{"top_eV": 3.28, "top_is": "the highest point of a pull or a band, as no saddle converged", "neighbours_at_the_top_Å": "O 1.96, O 2.01, O 2.06, O 2.21, O 2.44, Al 2.64, O 2.69", "next_site_eV": 1.5, "neighbours_there_Å": "O 2.00, O 2.11, O 2.16, O 2.16, O 2.26, O 2.37", "guest_moves_Å": 3.5, "film's_largest_move_Å": 1.0}, {"top_eV": 2.74, "top_is": "the highest point of a pull or a band, as no saddle converged", "neighbours_at_the_top_Å": "O 1.87, O 2.02, O 2.05, O 2.20", "next_site_eV": 2.27, "neighbours_there_Å": "O 2.05, O 2.09, O 2.16, O 2.17, O 2.21, O 2.22, Al 2.49", "guest_moves_Å": 2.4, "film's_largest_move_Å": 0.9, "lesser_sites_passed": 1}, {"top_eV": 3.17, "neighbours_at_the_top_Å": "O 2.04, O 2.17, O 2.17, O 2.19, O 2.26, Al 2.42, O 2.54, O 2.62", "next_site_eV": 2.11, "neighbours_there_Å": "O 2.04, O 2.07, O 2.17, O 2.22, O 2.27, O 2.27", "guest_moves_Å": 0.2, "film's_largest_move_Å": 1.0, "lesser_sites_passed": 1}, {"top_eV": 3.57, "neighbours_at_the_top_Å": "O 2.07, O 2.10, O 2.11, O 2.12, O 2.25, Al 2.54, O 2.67", "next_site_eV": 3.06, "neighbours_there_Å": "O 2.08, O 2.10, O 2.10, O 2.12, O 2.22, O 2.41, Al 2.50", "guest_moves_Å": 1.6, "film's_largest_move_Å": 0.7, "lesser_sites_passed": 2}, {"top_eV": 3.41, "top_is": "the highest point of a pull or a band, as no saddle converged", "neighbours_at_the_top_Å": "O 1.99, O 2.02, O 2.06, O 2.12, O 2.40, O 2.76", "next_site_eV": 1.9, "neighbours_there_Å": "O 2.03, O 2.04, O 2.08, O 2.08, O 2.09", "guest_moves_Å": 3.3, "film's_largest_move_Å": 0.6, "lesser_sites_passed": 2}, {"top_eV": 3.21, "neighbours_at_the_top_Å": "O 1.95, O 2.01, O 2.05, O 2.07, O 2.10", "next_site_eV": 2.92, "neighbours_there_Å": "O 2.00, O 2.03, O 2.03, O 2.07, O 2.21, O 2.33", "guest_moves_Å": 2.1, "film's_largest_move_Å": 0.8, "lesser_sites_passed": 1}], "film's_bonds_changed_at_the_end": {"broken": {"Al–O": 4}, "made": {"Al–O": 4}}, "lasting_change_in_the_film_eV": -0.3}}, "cell 3": {"search": "16 paths that a learned potential proposed, 554 pulls and 26 bands met 229 sites and 63 converged saddles, in 21,659 force calls, of which the last 5,497 gained little or nothing. It had gone on from a lower site that was found after it first ended.", "r²SCAN": {"lowest_site": {"film's_bonds_changed": {"broken": {"Al–O": 15}, "made": {"Al–O": 15}}, "neighbours_Å": "O 1.97, O 2.08, O 2.10, O 2.15, O 2.18, O 2.66", "guest's_Bader_charge_e": 1.5, "cell's_moment_μB": 3.0, "guest's_Hirshfeld_moment_μB": 2.57, "highest_filled_level": {"over_the_film's_valence_edge_eV": 2.95, "share_on_the_guest": 0.81}, "film's_strain_energy_eV": 3.25, "atoms_within_3.6_Å_of_the_guest_xyz": "O 0.14 1.95 -0.25; O -1.44 -0.46 -1.43; O 1.20 -0.49 -1.64; O 1.50 0.10 1.54; O 0.20 -2.13 0.44; O -1.36 1.44 1.78; Al 1.08 -1.58 1.92; Al -0.29 -0.81 -2.71; O -0.71 -1.22 2.50; Al -0.08 2.77 1.30; Al -2.86 -0.91 -0.59; Al 0.82 -2.81 -1.03; Al 3.07 0.50 0.85; Al -0.98 0.37 3.15; Al 1.50 2.82 -0.96; Al -1.58 -2.53 1.67; O 2.95 1.78 -0.33"}, "highest_top": {"distance_from_the_lowest_site_Å": 4.1, "film's_bonds_changed_since_then": {"broken": {"Al–O": 9}, "made": {"Al–O": 13}}, "neighbours_Å": "O 1.99, O 2.02, O 2.08, O 2.09, O 2.40", "guest's_Bader_charge_e": 1.45, "cell's_moment_μB": 3.0, "guest's_Hirshfeld_moment_μB": 2.52, "highest_filled_level": {"over_the_film's_valence_edge_eV": 1.98, "share_on_the_guest": 0.79}, "lowest_empty_level": {"over_the_film's_valence_edge_eV": 3.35, "share_on_the_guest": 0.52}, "film's_strain_energy_eV": 4.67, "atoms_within_3.6_Å_of_the_guest_xyz": "O 0.37 1.95 -0.06; O -0.15 -1.96 -0.45; O -0.45 0.27 2.02; O 0.51 -0.04 -2.02; O 2.35 -0.45 -0.15; Al 1.47 -2.12 0.10; Al 0.44 1.96 -1.82; Al -0.67 -1.49 -2.16; O 1.53 -1.63 1.80; Al 0.02 -1.34 2.58; Al 0.54 2.32 1.72; O -2.32 -0.83 -1.78; O -2.81 -0.59 1.38; Al 2.71 -0.20 1.72; O 2.16 1.49 1.97; Al -2.39 0.92 -2.25; Al 2.19 -0.50 -2.60; Al -2.05 0.83 2.65; O -0.99 1.79 -2.86; O -3.01 1.74 -0.81"}, "hops": [{"top_eV": 2.65, "top_is": "a site with next to no barrier beside it", "neighbours_at_the_top_Å": "O 1.96, O 1.97, O 2.14, O 2.27, O 2.27, Al 2.53, O 2.63", "next_site_eV": 1.85, "neighbours_there_Å": "O 1.99, O 2.10, O 2.12, O 2.15, O 2.18", "guest_moves_Å": 2.8, "film's_largest_move_Å": 1.0, "lesser_sites_passed": 2}, {"top_eV": 3.48, "neighbours_at_the_top_Å": "O 1.91, O 1.96, O 2.08, O 2.41, O 2.59, Al 2.73", "next_site_eV": 1.93, "neighbours_there_Å": "O 2.02, O 2.06, O 2.11, O 2.17, O 2.20, O 2.38", "guest_moves_Å": 2.6, "film's_largest_move_Å": 1.0, "lesser_sites_passed": 1}, {"top_eV": 3.66, "neighbours_at_the_top_Å": "O 1.99, O 2.02, O 2.08, O 2.09, O 2.40", "next_site_eV": 0.58, "neighbours_there_Å": "O 1.97, O 2.00, O 2.09, O 2.10, O 2.12, O 2.78", "guest_moves_Å": 3.3, "film's_largest_move_Å": 2.9, "lesser_sites_passed": 3}, {"top_eV": 2.76, "neighbours_at_the_top_Å": "O 2.00, O 2.02, O 2.10, O 2.54, O 2.54, O 2.60", "next_site_eV": 1.75, "neighbours_there_Å": "O 2.10, O 2.17, O 2.19, O 2.29, O 2.32, O 2.32", "guest_moves_Å": 3.7, "film's_largest_move_Å": 0.5, "lesser_sites_passed": 2}, {"top_eV": 2.62, "neighbours_at_the_top_Å": "O 1.98, O 2.10, O 2.11, O 2.26, O 2.67", "next_site_eV": 1.53, "neighbours_there_Å": "O 2.08, O 2.14, O 2.14, O 2.15, O 2.18, O 2.67", "guest_moves_Å": 1.7, "film's_largest_move_Å": 0.6, "lesser_sites_passed": 1}, {"top_eV": 3.37, "neighbours_at_the_top_Å": "O 1.96, O 2.00, O 2.17, O 2.20, O 2.21, O 2.63", "next_site_eV": 1.97, "neighbours_there_Å": "O 1.96, O 1.97, O 2.07, O 2.21, O 2.69", "guest_moves_Å": 4.9, "film's_largest_move_Å": 1.2, "lesser_sites_passed": 2}], "film's_bonds_changed_at_the_end": {"broken": {"Al–O": 13}, "made": {"Al–O": 16}}, "lasting_change_in_the_film_eV": -1.75}}, "cell 4": {"search": "13 paths that a learned potential proposed, 1250 pulls and 27 bands met 451 sites and 96 converged saddles, in 40,274 force calls, of which the last 6,301 gained little or nothing. It had gone on from a lower site that was found after it first ended.", "r²SCAN": {"lowest_site": {"film's_bonds_changed": {"broken": {"Al–O": 16}, "made": {"Al–O": 17}}, "neighbours_Å": "O 2.05, O 2.08, O 2.19, O 2.21, O 2.22", "guest's_Bader_charge_e": 1.52, "cell's_moment_μB": 3.0, "guest's_Hirshfeld_moment_μB": 2.66, "highest_filled_level": {"over_the_film's_valence_edge_eV": 1.74, "share_on_the_guest": 0.84}, "film's_strain_energy_eV": 3.02, "atoms_within_3.6_Å_of_the_guest_xyz": "O 1.47 -0.23 -1.42; O -1.00 0.32 1.80; O 1.48 -0.54 1.52; O 0.07 2.21 0.09; O -0.27 -2.17 0.38; Al -0.99 2.04 1.49; Al 1.32 -2.31 1.30; Al -0.03 -0.50 3.02; Al 2.78 0.89 -1.07; O -1.99 0.83 -2.36; Al 1.13 -1.45 -2.63; Al -1.31 -2.77 1.73; Al 3.01 0.22 1.83"}, "highest_top": {"distance_from_the_lowest_site_Å": 8.1, "film's_bonds_changed_since_then": {"broken": {"Al–O": 12}, "made": {"Al–O": 10}}, "neighbours_Å": "O 1.91, O 1.99, O 2.00, O 2.42", "guest's_Bader_charge_e": 1.5, "cell's_moment_μB": 3.0, "guest's_Hirshfeld_moment_μB": 2.58, "highest_filled_level": {"over_the_film's_valence_edge_eV": 2.02, "share_on_the_guest": 0.78}, "lowest_empty_level": {"over_the_film's_valence_edge_eV": 3.31, "share_on_the_guest": 0.43}, "film's_strain_energy_eV": 6.66, "atoms_within_3.6_Å_of_the_guest_xyz": "O 0.50 -1.75 -0.60; O 0.08 1.99 0.04; O -0.90 0.30 1.76; O -2.29 0.51 -0.56; Al -1.68 1.93 0.27; O 2.73 -0.24 -1.06; Al -1.06 -1.28 2.50; O -1.41 -2.40 1.22; Al -2.05 0.24 -2.34; O -1.06 1.84 -2.30; Al 0.05 -3.17 0.33; Al 2.15 -2.13 -1.07; Al 0.93 3.11 -0.93"}, "hops": [{"top_eV": 1.02, "neighbours_at_the_top_Å": "O 2.05, O 2.09, O 2.16, O 2.19, O 2.30", "next_site_eV": 0.04, "neighbours_there_Å": "O 2.06, O 2.16, O 2.22, O 2.26, O 2.45", "guest_moves_Å": 1.1, "film's_largest_move_Å": 1.2, "lesser_sites_passed": 6}, {"top_eV": 4.03, "neighbours_at_the_top_Å": "O 1.98, O 1.98, O 2.11, O 2.24, O 2.47", "next_site_eV": 1.89, "neighbours_there_Å": "O 1.93, O 2.02, O 2.23, O 2.24", "guest_moves_Å": 4.0, "film's_largest_move_Å": 1.4, "lesser_sites_passed": 1}, {"top_eV": 4.0, "top_is": "the highest point of a pull or a band, as no saddle converged", "neighbours_at_the_top_Å": "O 1.99, O 2.01, O 2.05, O 2.37", "next_site_eV": 2.41, "neighbours_there_Å": "O 2.00, O 2.07, O 2.15, O 2.28, O 2.78", "guest_moves_Å": 0.6, "film's_largest_move_Å": 1.2, "lesser_sites_passed": 2}, {"top_eV": 3.6, "neighbours_at_the_top_Å": "O 2.07, O 2.10, O 2.11, O 2.11, O 2.15", "next_site_eV": 2.43, "neighbours_there_Å": "O 2.04, O 2.11, O 2.13, O 2.15, O 2.16", "guest_moves_Å": 1.7, "film's_largest_move_Å": 1.3, "lesser_sites_passed": 1}, {"neighbours_at_the_top_Å": "O 1.91, O 1.99, O 2.00, O 2.42", "next_site_eV": 2.14, "neighbours_there_Å": "O 2.06, O 2.19, O 2.19, O 2.20, O 2.22", "guest_moves_Å": 5.6, "film's_largest_move_Å": 1.2, "lesser_sites_passed": 6}, {"top_eV": 3.28, "neighbours_at_the_top_Å": "O 2.07, O 2.15, O 2.15, O 2.21", "next_site_eV": 3.07, "neighbours_there_Å": "O 2.18, O 2.18, O 2.19, O 2.28, O 2.31, O 2.40", "guest_moves_Å": 1.8, "film's_largest_move_Å": 0.8}], "film's_bonds_changed_at_the_end": {"broken": {"Al–O": 13}, "made": {"Al–O": 7}}, "lasting_change_in_the_film_eV": 1.69}}}, "doubts": ["Some of these results are doubtful; see the notes after them."], "notes_on_the_results": {"doubts": ["In the single step over the highest top in cell 1, one of the film's atoms moves 1.0 Å, and the guest only 0.5 Å. That may be what frees the guest, or a lower chain may avoid it.", "In cell 4 the guest leaves the film damaged, so a lower way probably exists, which may be a collective one."]}, "run_times": ["further relaxations at one charge, in r²SCAN at the searches' cutoff, in our DFT code, 4 runs (111 atoms): 86 to 110 s each on one H100.", "a stretch of the search for hops, in r²SCAN at the searches' cutoff, in our DFT code, 19 runs (111 atoms): 577 to 3,557 s each on one H100.", "searches for saddles and their ends with a learned potential, and not DFT, 16 runs (111 atoms): 206 to 556 s each on one shared H100.", "saddles from proposed paths, in r²SCAN at the searches' cutoff, in our DFT code, 8 runs (111 atoms): 122 to 448 s each on one H100.", "bands that could complete a lower chain, in r²SCAN at the searches' cutoff, in our DFT code, 9 runs (111 atoms): 32 to 133 s each on one H100.", "relaxations of the film with the guest taken out, in r²SCAN at the searches' cutoff, in our DFT code, 8 runs (110 atoms): 103 to 276 s each on 4 vCPUs (AMD EPYC 9755).", "single points in r²SCAN, with the search for lower states, in our DFT code, 20 runs (110 to 111 atoms): 45 to 811 s each on 8 vCPUs (AMD EPYC 9755).", "single points in r²SCAN, then r²SCAN+rVV10, then PBEsol, with the search for lower states, in our DFT code, 11 runs (111 atoms): 146 to 571 s each on 8 vCPUs (AMD EPYC 9755).", "single points in HSE06, then DD-PBE0, with the search for lower states, in our DFT code, 11 runs (111 atoms): 25 to 60 s each on one H100."]}